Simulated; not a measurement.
{"formula": "Ba6Cu11F34", "space_group": "P-1", "property": "magnetic ground state among collinear orders", "method": {"name": "r²SCAN", "program": "dft", "known_error": "On insulators without a U in our tests, it told rightly whether a magnet has a net moment or is an antiferromagnet in 124 of 135, missed measured ordered moments by 0.4 μB on average, and gave an order to 9 of 22 that really have none. Its competing phases and elements may have used one too. Put on one zero, their energies agreed within 0.13 meV per atom in nine of ten, but about one magnetic run in fifty ended in another state."}, "notes": ["The moments are spins alone, and a site's is that within a sphere whose radius is about 0.4 of its atom's shortest bond.", "A label such as Cu1 counts that element's sites, in the structure's order."], "caution": "Some of these results are doubtful; see the notes after them.", "structure": {"cell": {"a": 7.446, "b": 9.98, "c": 10.258, "alpha": 83.59, "beta": 73.96, "gamma": 70.59}, "sites": [["Ba", "2i", 0.2108, 0.637, 0.8519], ["Ba", "2i", 0.3263, 0.3454, 0.5271], ["Ba", "2i", 0.3612, 0.0922, 0.2167], ["Cu", "1a", 0, 0, 0], ["Cu", "2i", 0.1006, 0.7453, 0.524], ["Cu", "2i", 0.1859, 0.4842, 0.2061], ["Cu", "2i", 0.1873, 0.0099, 0.6835], ["Cu", "2i", 0.2621, 0.2568, 0.8806], ["Cu", "2i", 0.3013, 0.7441, 0.226], ["F", "2i", 0.0563, 0.8747, 0.2033], ["F", "2i", 0.0616, 0.8738, 0.6668], ["F", "2i", 0.0663, 0.3486, 0.2953], ["F", "2i", 0.0739, 0.3935, 0.7971], ["F", "2i", 0.1054, 0.1371, 0.041], ["F", "2i", 0.1174, 0.5986, 0.4078], ["F", "2i", 0.15, 0.1495, 0.5031], ["F", "2i", 0.1912, 0.392, 0.017], ["F", "2i", 0.2461, 0.8946, 0.888], ["F", "2i", 0.2864, 0.8561, 0.3651], ["F", "2i", 0.3029, 0.6183, 0.0979], ["F", "2i", 0.3188, 0.1347, 0.7312], ["F", "2i", 0.3263, 0.6181, 0.5754], ["F", "2i", 0.4228, 0.3568, 0.2383], ["F", "2i", 0.4373, 0.887, 0.6068], ["F", "2i", 0.4596, 0.3839, 0.7431], ["F", "2i", 0.4937, 0.1415, 0.9327]], "relaxed_in": "r²SCAN", "starting_structure": "a measured one from the Crystallography Open Database"}, "values": {"magnetic_order": "antiferromagnetic", "kind_of_order_is_decided_in_this_method": true, "net_moment_μB_per_formula_unit": 0.0, "site_moments_μB": {"Cu1": [0.77, -0.77], "Cu2": [0.76, -0.76], "Cu3": [0.76, -0.76], "Cu4": [0.75, -0.75], "Cu5": [0.74, -0.74], "Cu6": [0.74, -0.74], "F3": [0.07, -0.07], "F5": [0.06, -0.06], "F6": [0.06, -0.06], "F7": [0.06, -0.06], "F8": [0.06, -0.06], "F9": [0.06, -0.06], "F10": [0.08, -0.08], "F13": [0.06, -0.06], "F14": [0.06, -0.06], "F15": [0.07, -0.07], "F16": [0.06, -0.06], "F17": [0.06, -0.06]}, "list_of_orders": [{"order": "the ground state's order (spins opposed in all of the Cu2–Cu6 pairs at 3.01 Å, all of the Cu3–Cu6 pairs at 3.03 Å, none of the Cu5–Cu6 pairs at 3.14 Å, all of the Cu1–Cu4 pairs at 3.17 Å, all of the Cu2–Cu4 pairs at 3.56 Å, all of the Cu4–Cu6 pairs at 3.56 Å, none of the Cu2–Cu4 pairs at 3.58 Å and all of the Cu4–Cu5 pairs at 3.63 Å)", "energy_meV_per_magnetic_atom": -11.0}, {"order": "spins opposed in all of the Cu2–Cu6 pairs at 3.01 Å, all of the Cu3–Cu6 pairs at 3.03 Å, all of the Cu5–Cu6 pairs at 3.14 Å, all of the Cu1–Cu4 pairs at 3.17 Å, all of the Cu2–Cu4 pairs at 3.56 Å, all of the Cu4–Cu6 pairs at 3.56 Å, none of the Cu2–Cu4 pairs at 3.58 Å and all of the Cu4–Cu5 pairs at 3.63 Å", "energy_meV_per_magnetic_atom": -10.9}, {"order": "spins opposed in all of the Cu2–Cu6 pairs at 3.01 Å, all of the Cu3–Cu6 pairs at 3.03 Å, none of the Cu5–Cu6 pairs at 3.14 Å, none of the Cu1–Cu4 pairs at 3.17 Å, all of the Cu2–Cu4 pairs at 3.56 Å, all of the Cu4–Cu6 pairs at 3.56 Å, none of the Cu2–Cu4 pairs at 3.58 Å and all of the Cu4–Cu5 pairs at 3.63 Å", "energy_meV_per_magnetic_atom": -10.0}, {"order": "spins opposed in all of the Cu2–Cu6 pairs at 3.01 Å, none of the Cu3–Cu6 pairs at 3.03 Å, all of the Cu5–Cu6 pairs at 3.14 Å, all of the Cu1–Cu4 pairs at 3.17 Å, none of the Cu2–Cu4 pairs at 3.56 Å, all of the Cu4–Cu6 pairs at 3.56 Å, none of the Cu2–Cu4 pairs at 3.58 Å and none of the Cu4–Cu5 pairs at 3.63 Å", "energy_meV_per_magnetic_atom": -0.7}, {"order": "parallel spins", "energy_meV_per_magnetic_atom": 0}]}, "ground_state": {"method": "r²SCAN", "program": "dft", "energy_above_hull_meV_per_atom": 0}, "notes_on_the_results": {"notes": ["By their coarse meshes of k-points, the list's energies can be several meV off.", "Spins are opposed in all of the Cu2–Cu6 pairs at 3.01 Å and in all of the Cu3–Cu6 pairs at 3.03 Å. The pairs that F bridges at over 140° are Cu–F–Cu at 3.74 Å (154°), all opposed; and Cu–F–Cu at 4.00 to 4.18 Å (154 to 159°), all parallel.", "This is the lowest state found from 55 collinear starts. The list's distances and energies, per Cu, are from rougher runs with fewer k-points, on the structure relaxed from parallel spins. With the two compared states relaxed and with the full k-points, this state lies 12.5 meV per Cu below parallel spins. The list leaves out further states, from −9.9 up.", "Without a U, the gap in r²SCAN of a compound with moments on an open d shell can be several times too narrow."]}}